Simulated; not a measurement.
{"formula": "Ta3Al", "space_group": "Cmcm", "property": "electric field gradients and quadrupole couplings", "method": {"name": "r²SCAN", "program": "dft", "known_error": "In our tests on 74 crystals, 83 quadrupole couplings of various elements lay typically 10% from the measured ones, and within 25% four times in five, though small ones can be far off."}, "notes": ["The gradients are for atoms at rest. Vzz is the tensor's principal value of largest size. A coupling is the size of eQVzz/h, for the isotope's tabulated quadrupole moment Q (Stone, IAEA, INDC(NDS)-0833, 2021). A site's number counts its element's sites in the structure's order.", "Spin–orbit coupling is left out, which can move the gradients at and beside Ta. In our tests it moved some heavy elements' by next to nothing, and Bi's in Bi₂Se₃ by over half."], "caution": "Some of these results are doubtful; see the notes after them.", "values": {"sites": {"Ta1": {"Vzz_1e21_V_per_m2": 4.36, "asymmetry": 0.34, "isotope": "181Ta", "quadrupole_coupling_size_MHz": 334, "highest_NQR_line_MHz": 70.8}, "Ta2": {"Vzz_1e21_V_per_m2": 19.4, "asymmetry": 0.91, "isotope": "181Ta", "quadrupole_coupling_size_MHz": 1489, "highest_NQR_line_MHz": 291}, "Al": {"Vzz_1e21_V_per_m2": -0.6, "asymmetry": 0.7, "Vzz_axis": "along c", "isotope": "27Al", "quadrupole_coupling_size_MHz": 2.11, "highest_NQR_line_MHz": 0.586}}}, "structure": {"cell": {"a": 6.216, "b": 9.56, "c": 4.668}, "sites": [["Ta", "4c", 0, 0.1337, 0.25], ["Ta", "8g", 0.2387, 0.3926, 0.25], ["Al", "4c", 0, 0.6579, 0.25]], "relaxed_in": "r²SCAN", "starting_structure": "a calculated one from the Alexandria database"}, "ground_state": {"method": "r²SCAN", "program": "dft", "energy_above_hull_meV_per_atom": 38, "magnetic_order": "none"}, "notes_on_the_results": {"notes": ["By Löwdin's projections, Al's p orbital along the axis of Vzz holds 0.90 electrons, and the two across it 0.87 each on average. These counts move charge from anions to cations, so they compare only between sites with like neighbours, and to about 0.03 electron. In our tests an imbalance of under 0.2 electron followed the gradient poorly.", "At Ta1 and Ta2, a coarser mesh of k-points may change the gradient by up to a quarter, or by 0.04 × 10²¹ V/m² where it is small.", "Where the asymmetry is near 1, Vzz's sign and axis say little.", "The remaining notes are on the crystal's structure and ground state.", "Learned potentials relaxed some other structures of this formula and put them higher, and DFT didn't calculate them, so one may still be lower."]}, "run_times": {"this_property": ["r²SCAN single point with electric field gradients, 2 runs (8 atoms): 6 s (1,408 k-points) and 11 s (2,808 k-points) on 16 vCPUs (AMD EPYC).", "r²SCAN single point (8 atoms, 672 k-points): 16 s on 4 vCPUs (AMD EPYC).", "Together these used 5.6 vCPU-minutes."]}}